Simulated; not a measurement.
{"step": "Rh(CH2CHCH2)2* + H* → Rh(CH2CHCH2)* + CH3CHCH2*", "face": "Rh(211)", "about": "Part of a network of reactions for the thermal atomic layer deposition of Rh on itself. The slab was cut from the crystal at rev-vdW-DF2's lattice (a = 3.811 Å), and is 8.4 Å thick, with its lowest 50% of atoms held. It has (111) terraces three atoms wide, between (100) steps. In rev-vdW-DF2's tests of this slab with Cl, CO and an adatom, a finer k-mesh than the energies' moved an energy of adsorption by up to 0.02 eV (1.3%), a wider cell (where the site was the same) by 0.006 eV (0.4%), and more held layers by 0.03 eV (1.7%), where the percentages are of those energies' mean size. The clean slab has no moment in rev-vdW-DF2, but r²SCAN+rVV10 has a magnetic state that is 2 meV an atom lower, which isn't used.", "method": "Plane-wave PAW DFT in our DFT code. rev-vdW-DF2 made the structures and vibrations, from starts that learned potentials proposed, and r²SCAN+rVV10, optB88-vdW and RPBE are single points on those structures. optB88-vdW is close kin to rev-vdW-DF2, so their agreement shows little, and RPBE has no dispersion, so it binds large fragments too weakly. A star marks what is adsorbed. Each fragment is alone in its cell on a clean face, where a film that grows is crowded and rough. Energies are electronic, with no zero-point energy unless they say so. The slab is Rh72, with its lowest 36 atoms held, in a cell of 1.07 nm² by 25 Å, with a dipole correction. Its k-mesh is 2×2 shifted for structures and 3×3 for energies, which are extrapolated from a Gaussian smearing of 0.2 eV. Each energy had a search for lower electronic states. rev-vdW-DF2's also tested for a magnet, and the other methods have spin only where it found one. Wavenumbers are with the slab held still, so by the reduced mass the stretch of a bond to one of its atoms is too low, by up to about half where that atom is much the lighter. Reactants and products are each at their lowest found, and apart, from runs that aren't among those timed here. Atoms count as bonded within 1.22 times the sum of their covalent radii plus 0.1 Å, and hollows of different stacking aren't told apart.", "search": "The learned potential PET-MAD began 32 scans, and refined the lowest, which it also tried at 24 other places. Another learned potential climbed from 32 copies of the lowest tops. DFT tried 2 of the lowest paths, and a lower one may exist. Moves between sites and conformers are taken to be faster than the step. One calculator jumped between all these structures, which is the likely cause of any warning on its trajectory's energy.", "known_errors": ["Against 15 barriers of small molecules on Ru, Rh, Ir and NiAl, derived from measurements (three are those of functionals that match molecular beams, one of them RPBE), the mean absolute error was 0.41 eV (46% of the mean size) in rev-vdW-DF2, 0.50 (55%) in r²SCAN+rVV10, 0.35 (39%) in optB88-vdW and 0.16 (18%) in RPBE. On average rev-vdW-DF2 put the 7 from the gas 0.56 eV (77%) too low, the 5 splittings on the surface 0.29 eV (31%) too low and the 3 recombinations 0.28 eV (22%) too high. In rev-vdW-DF2, 29 differences between them of over 0.2 eV (0.87 on average) were 58% off, and 86% had the right sign. So rev-vdW-DF2 missed our pass mark (0.2 eV and 25%, with differences under 50% off and 85% right in sign). RPBE met it. Trends between faces are barely tested. No measured case had a halogen, a precursor or a large ligand, or was on Mo or a silicide.", "In all 26 whole reactions that were checked against tabulated enthalpies (of metal halides, carbonyls and RuO₄), all four methods put the way from the gaseous precursor to the film too far uphill, by a mean 1.6 to 1.9 eV a molecule (47% to 57% of the mean size). Their spread doesn't show this error, and how it's shared among the steps is unknown.", "A random 162 steps were searched again on PET-MAD alone, about three times as hard and from another seed. In rev-vdW-DF2 its top was over 0.1 eV lower (about 14% of a typical barrier) in 24, and that much higher in 11. Only 10 of the lower ones were converged saddles that lead to the products, and those were at most 0.5 eV lower.", "As a test of the program alone, VASP made r²SCAN+rVV10 single points on the same structures for 1099 steps of smaller fragments without spin. Its barriers differed from our DFT code's by a mean 0.004 eV (0.6% of their mean size), and by at most 0.03."], "outcome": "The top is a saddle that was converged on DFT's forces, with a negative curvature along its mode. DFT relaxations from its two sides gave the structures before and after it. Those could stop at 0.05 eV/Å, so either may be a shelf and no true minimum. It's the highest point of a path of several stages, not all of which DFT followed. The Rh–C distance is already 2.65 Å in the minimum before this saddle, which is past what counts as a bond. ", "top_above_the_reactants_eV": {"rev-vdW-DF2": 0.82, "r²SCAN+rVV10": 0.84, "optB88-vdW": 0.88, "RPBE": 0.72, "range": "0.16 eV, 20% of their mean size (0.06 eV without RPBE)"}, "reaction_energy_eV": {"rev-vdW-DF2": -0.09, "r²SCAN+rVV10": -0.04, "optB88-vdW": -0.14, "RPBE": -0.38, "range": "0.34 eV, 209% of their mean size (0.10 eV without RPBE)", "signs": "agree"}, "rates": {"about": "By transition-state theory, at kT/h over the highest in free energy of the top and the two sides, with no tunnelling, diffusion or count of equivalent paths. Where two fragments meet, a constant is per site, and is to be multiplied by both coverages. The adsorbate's atoms vibrate harmonically on a rigid slab, with imaginary modes and those under 50 cm⁻¹ raised to that, which understates the entropy of what is loosely bound.", "°C": [200, 300, 400], "forward": {"rev-vdW-DF2_zero_point_change_to_the_top_eV": -0.02, "rev-vdW-DF2_prefactor_over_the_top_at_300_°C_per_s": "1.3e+13", "log10_rate_constant_per_s": {"rev-vdW-DF2": [4.6, 6.2, 7.2], "r²SCAN+rVV10": [4.4, 6.0, 7.1], "optB88-vdW": [4.0, 5.6, 6.8], "RPBE": [5.7, 7.0, 8.0], "range": [1.7, 1.4, 1.2], "range_without_RPBE": [0.6, 0.6, 0.4]}}, "backward": {"rev-vdW-DF2_zero_point_change_to_the_top_eV": -0.17, "rev-vdW-DF2_prefactor_over_the_top_at_300_°C_per_s": "1.3e+12", "log10_rate_constant_per_s": {"rev-vdW-DF2": [4.1, 5.6, 6.6], "r²SCAN+rVV10": [4.5, 5.9, 6.8], "optB88-vdW": [3.0, 4.6, 5.8], "RPBE": [2.2, 4.0, 5.2], "range": [2.3, 1.9, 1.6], "range_without_RPBE": [1.5, 1.3, 1.0]}}}, "in_rev-vdW-DF2": {"apart": {"Rh(CH2CHCH2)2*": "Rh to 5 Rh; C to 2 Rh (×2); H to 1 Rh (×2); C to 1 Rh", "H*": "H to 2 Rh", "Rh(CH2CHCH2)*": "Rh to 5 Rh; C to 1 Rh (×2); C to 2 Rh", "CH3CHCH2*": "C to 2 Rh; C to 1 Rh"}, "along_the_path": {"before": {"eV_against_the_top_on_the_structures_mesh": -0.44, "parting_Rh1–C15_Å": 2.65, "forming_C10–H18_Å": 2.44, "bonded": "Rh to 5 Rh; C to 1 Rh (×4); C to 2 Rh; H to 1 Rh; H to 2 Rh"}, "top": {"eV_against_the_top_on_the_structures_mesh": 0.0, "parting_Rh1–C15_Å": 2.72, "forming_C10–H18_Å": 1.43, "bonded": "Rh to 5 Rh; C to 1 Rh (×4); C to 2 Rh; H to 1 Rh"}, "after": {"eV_against_the_top_on_the_structures_mesh": -0.09, "parting_Rh1–C15_Å": 2.73, "forming_C10–H18_Å": 1.17, "bonded": "Rh to 5 Rh; C to 1 Rh (×4); C to 2 Rh; H to 1 Rh (×2)"}}, "at_the_top": {"bonds_to_the_slab_Å": {"Rh1–Rh(s)": [2.58, 2.59, 2.62, 2.66, 2.67], "C2–Rh(s)": [2.12], "C7–Rh(s)": [2.43], "C10–Rh(s)": [2.21], "C13–Rh(s)": [2.16, 2.4], "C15–Rh(s)": [2.16], "H18–Rh(s)": [1.72]}, "own_bonds_Å": {"Rh1–C5": 2.16, "C2–C5": 1.46, "Rh1–C7": 2.19, "C5–C7": 1.43, "C10–C13": 1.47, "C13–C15": 1.48}, "bader_charge_e": -0.25, "bader_charges_e": {"Rh1": 0.16, "C2": -0.11, "C5": -0.07, "C7": -0.17, "C10": -0.08, "C13": -0.13, "C15": -0.13}, "work_function_eV": {"clean": 5.15, "with_it": 4.04}, "d_band_centre_of_the_bonded_atoms_when_clean_eV": -1.71, "largest_move_of_a_slab_atom_Å": 0.25, "wavenumbers_cm-1": "757i 74 91 104 108 118 124 145 154 157 335 346 369 386 392 405 443 467 517 624 678 693 794 858 894 912 916 928 951 955 966 1043 1100 1110 1134 1153 1186 1280 1330 1382 1399 1400 1410 1612 2634 2715 2900 2945 2983 2985 2999 3033 3064 3069", "structure_Å": "Rh1 0.00 0.00 0.83; C2 -2.45 -0.84 2.23; H3 -3.15 -0.09 2.62; H4 -2.82 -1.87 2.34; C5 -1.05 -0.63 2.61; H6 -0.81 0.20 3.29; C7 -0.04 -1.60 2.32; H8 -0.39 -2.65 2.13; H9 0.92 -1.57 2.83; C10 1.92 4.50 2.27; H11 2.65 5.19 2.69; H12 1.02 4.40 2.88; C13 2.46 3.22 1.77; H14 3.55 3.06 1.99; C15 1.63 2.01 1.67; H16 2.13 1.11 2.06; H17 0.62 2.15 2.09; H18 1.26 5.37 1.35; Rh(s) -0.93 1.00 -1.40; Rh(s) 1.21 -0.73 -1.42; Rh(s) 1.49 1.78 -0.48; Rh(s) -2.37 -0.71 0.11; Rh(s) -0.20 -2.46 0.05; Rh(s) 1.88 4.41 0.07; Rh(s) 3.99 2.64 0.02"}}, "run_times": ["a search for a fragment's poses with the learned potential PET-MAD (89 atoms): 781 s on 16 vCPUs (AMD EPYC).", "a search for a step's saddles with the learned potential PET-MAD (90 atoms): 2,111 s on 16 vCPUs (AMD EPYC).", "rev-vdW-DF2 search for a saddle and its ends in our DFT code, with the learned potential PET-MAD choosing the steps, 3 runs (90 atoms): 544 to 1,506 s each on 16 vCPUs (AMD EPYC, Intel Xeon).", "rev-vdW-DF2 relaxation of a slab in our DFT code (72 atoms): 34 s on 16 vCPUs (AMD EPYC).", "rev-vdW-DF2 single point on a slab in our DFT code, with a search for lower electronic states, 3 runs (72 to 90 atoms): 25 to 560 s each on 16 vCPUs (AMD EPYC, Intel Xeon).", "r²SCAN+rVV10 single point on a slab in our DFT code, with a search for lower electronic states, 2 runs (72 to 90 atoms): 122 to 345 s each on 16 vCPUs (AMD EPYC).", "optB88-vdW single point on a slab in our DFT code, with a search for lower electronic states, 2 runs (72 to 90 atoms): 38 to 108 s each on 16 vCPUs (AMD EPYC, Intel Xeon).", "RPBE single point on a slab in our DFT code, with a search for lower electronic states, 2 runs (72 to 90 atoms): 29 to 66 s each on 16 vCPUs (AMD EPYC, Intel Xeon).", "searches for saddles and their ends with a learned potential, and not DFT (90 atoms): 25 s on one shared H100.", "rev-vdW-DF2 force constants of an adsorbate by finite differences in our DFT code, 3 runs (90 atoms): 572 to 2,430 s each on 16 vCPUs (AMD EPYC, Intel Xeon)."]}